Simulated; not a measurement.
{"formula": "Li2CaNiH8", "space_group": "P-3m1", "property": "refractive index and optical absorption", "method": {"name": "r²SCAN by independent particles, moved to HSE06's gap, without excitons, local fields, phonons or spin–orbit coupling", "program": "dft", "known_error": "In our tests on 54 crystals with direct gaps over 1.2 eV, it missed the refractive index measured below the gap by 3% on average, while Abbe numbers were about a quarter too high, and absorption near the edge was often only half the measured."}, "notes": ["The onsets share the error of HSE06's gap. In our tests on eight compounds of Cr, Fe, Co or Ni without moments, HSE06's gap was always wider than the measured one, by 0.5 to 2.3 eV, about as much as it lay above plain r²SCAN's.", "Coordinates of k are in the reciprocal axes of the conventional cell."], "caution": "Some of these results are doubtful; see the notes after them.", "structure": {"cell": {"a": 4.299, "c": 6.319}, "sites": [["Li", "2d", "1/3", "2/3", 0.366], ["Ca", "1a", 0, 0, 0], ["Ni", "1b", 0, 0, 0.5], ["H", "2d", "1/3", "2/3", 0.0778], ["H", "6i", 0.1605, 0.8395, 0.6379]], "relaxed_in": "r²SCAN", "starting_structure": "a calculated one from the Alexandria database"}, "values": {"refractive_index_at_long_wavelengths": 2.09, "electronic_permittivity": 4.35, "refractive_index_at_589_nm": 2.2, "refractive_index_at_589_nm_by_polarisation": {"across c": 2.21, "along c": 2.2}, "birefringence_at_long_wavelengths": 0.035, "birefringence_at_589_nm": 0.008, "abbe_number": null, "onset_of_direct_absorption_at_1_per_μm_eV": 2.92, "onset_above_band_gap_eV": 2.18, "onset_of_direct_absorption_at_10_per_μm_eV": 3.74, "direct_absorption_at_589_nm_per_μm": 0, "efficiency_of_an_ideal_solar_cell_0.5_μm_thick_by_direct_absorption_percent": 0.8}, "ground_state": {"method": "r²SCAN", "program": "dft", "energy_above_hull_meV_per_atom": 50, "magnetic_order": "none"}, "notes_on_the_results": {"notes": ["Every transition is moved up by 0.77 eV, which makes the least direct gap 2.92 eV, as in HSE06. The band gap in HSE06 is 0.74 eV, and without phonons nothing is absorbed between the two.", "The transition across r²SCAN's least direct gap, at a point near k = (0.4, 0, 0.03), is weak: its Kane energy 2|p|²/m is 0.41 eV, as a mean over polarisations (0.04 across c and 1.2 along c). The first transition at that point whose mean Kane energy is 1 eV or more lies 1.63 eV higher.", "Some polarisation reaches 1 per μm at 2.92 eV, and at 3.00 eV all of them do, a spread of 0.08 eV. By axis, it is first reached at 3.00 eV across c and 2.92 eV along c.", "Up to 10 eV, the mean ε₂, smoothed by 0.1 eV, has peaks of 6.3 at 5.5 eV, 5.2 at 6.9 eV and 3.4 at 8.6 eV.", "The mean index rises by 0.1142 from 656 to 486 nm, for an Abbe number of 10.6, which doesn't count, since with phonons the crystal would absorb some of that light across its indirect gap.", "Sunlight (AM1.5G) offers 58.4 mA/cm² above the band gap of 0.74 eV, of which a film 500 nm thick on a mirror, with no reflection at its front, absorbs 2.3 by direct transitions. With only the radiative loss of a perfect absorber with that gap, a film's efficiency would be 0.8%. With so indirect a gap a real film also absorbs with a phonon's help, as silicon does, and could be far more efficient.", "The remaining notes are on the crystal's structure and ground state.", "In r²SCAN, a gap as narrow as this crystal's is often half the real one, or less."]}, "run_times": {"this_property": ["HSE06 single point with band energies (12 atoms, 240 k-points, bands at 2 k-points): 29 s on 16 vCPUs (Intel Xeon).", "HSE06 single point (12 atoms, 240 k-points): 9 s on 16 vCPUs (Intel Xeon).", "r²SCAN single point with independent-particle optics (12 atoms, 384 k-points, 59 bands, k·p interpolation between the k-points): 30 s on 4 vCPUs (Intel Xeon).", "r²SCAN single point with independent-particle optics (12 atoms, 384 k-points, 1 k-point for the optics, 26 empty bands): 10 s on 4 vCPUs (Intel Xeon).", "Together these used 13 vCPU-minutes."]}}